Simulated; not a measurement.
{"formula": "InBr3", "space_group": "C2/m", "property": "relaxed structure and ground state", "method": {"name": "PBEsol", "program": "VASP 6.6.1", "in_general": "The crystal is relaxed with density functional theory in VASP, a plane-wave PAW code, using PBEsol, a GGA functional, with spin. DFT starts from a learned potential's guess (PET-MAD or PET-OMat) where that lies near the starting structure, and from the starting structure too where the guess goes far. A few collinear magnetic orders are tried wherever a moment survives, and the relaxation keeps the starting symmetry unless such an order lowers it. All this is at 0 K, for perfectly ordered crystals, without zero-point energy, spin–orbit coupling, a Hubbard U or long-range dispersion forces. VASP gives the energies, forces and stresses, and our own optimiser moves the atoms and the cell, with the stress corrected for the finite cutoff."}, "values": {"volume_Å3_per_atom": 32.61, "density_g_per_cm3": 4.51, "formation_energy_eV_per_atom": -0.829, "band_gap_eV": 2.58, "least_direct_gap_eV": 2.73, "magnetic_order": "none"}, "structure": {"cell": {"a": 6.768, "b": 11.713, "c": 6.922, "beta": 108.03}, "sites": [["In", "4g", 0, 0.1667, 0], ["Br", "4i", 0.2215, 0, 0.2367], ["Br", "8j", 0.2492, 0.1761, 0.7645]], "relaxed_in": "PBEsol", "starting_structure": "a measured one from the Crystallography Open Database", "before_relaxation": {"space_group": "C2/m", "cell": {"a": 6.646, "b": 11.641, "c": 6.633, "beta": 108.99}, "sites": [["In", "4g", 0, 0.1666, 0], ["Br", "4i", 0.2309, 0, 0.2462], ["Br", "8j", 0.2466, 0.1746, 0.7579]]}}, "measured": ["Measured at an unlisted temperature: a = 6.646 Å, b = 11.641 Å, c = 6.633 Å and β = 108.99° (Staffel and Meyer, Zeitschrift für anorganische und allgemeine Chemie 563, 27, 1988; COD 1539511). The relaxed volume is 7.5% larger. In the measured cell, the relaxed fractional coordinates put every atom within 0.08 Å of its measured place."], "notes_on_the_results": {"notes": ["Relaxed InBr₃: space group C2/m, 8 atoms in the primitive cell, 32.61 Å³ per atom, 4.51 g/cm³", "Neighbours: In has 6 Br at 2.69 Å [InBr₆ octahedron, angles 87 to 94°]. Br1 has 2 In at 2.69 Å (93° apart). Br2 has 2 In at 2.69 Å (93° apart). The shortest In–In distance is 3.91 Å.", "The strongest bonds, judged by their lengths, form layers, and the shortest contact between those is Br–Br at 4.05 Å.", "Formation energy: −0.829 eV per atom, from tetragonal In (space group I4/mmm) and solid Br₂ (space group Cmce).", "Magnetism: no moments survive from a start with parallel spins.", "Band gap (PBEsol): 2.58 eV, indirect, from the zone-boundary point k = (0, 1, 0) to Γ. The least direct gap is 2.73 eV, at Γ. Here k is in the reciprocal axes of the conventional cell."]}, "run_times": {"this_calculation": ["VASP, PBEsol single point (8 atoms, 3×3×3 k-mesh, spin-polarised, light settings): 27 s on 16 vCPUs (AMD EPYC).", "The learned potential PET-OMat, finite-difference Hessian to precondition DFT's relaxation, 2 runs (8 atoms): 7 to 8 s each on 4 vCPUs (AMD EPYC).", "VASP, PBEsol relaxation, 2 runs (8 atoms): 34 s (3×3×3 k-mesh, 4 steps) and 3.0 min (84 k-points, 3 steps) on 16 vCPUs (AMD EPYC).", "VASP, PBEsol single point with band energies (8 atoms, 32 k-points, bands at 79 k-points): 2.0 min on 16 vCPUs (AMD EPYC).", "Together these used 97 vCPU-minutes."]}}